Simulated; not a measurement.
{"material": "Mo₂N on AlGaN₂(10-10)", "family": "contacts to nitride semiconductors", "design": {"semiconductor": "AlGaN2", "face": "(10-10)", "contact": "Mo2N"}, "name": "Mo₂N on AlGaN₂(10-10)", "semiconductor": "AlGaN2", "semiconductor_face": "(10-10)", "contact": "Mo2N", "contact_structure": "relaxed from COD 1541975", "contact_space_group": "I4_1/amd", "spin": "none, so any magnetic order is left out", "terminating_element": null, "segregated_element": null, "method": "Periodic cells of alternating semiconductor and contact, each with two interfaces and its own orientation of the contact, which takes the strain. The learned potential PET-MAD chose each cell's endings and arrangement. Our DFT code then relaxed all but the semiconductor's middle in r²SCAN (PAW, 480 eV). A barrier joins r²SCAN's Fermi level to the bulk's HSE06 band edges through the electrostatic potential in that middle, with spin–orbit coupling in the valence edge. It is the named face's, and the interface energy is the mean of that face's and the opposite one's. The interface energy is against the bulk semiconductor and the strained contact, whose strain energy is the learned potential's, at the chemical potentials given, which are in the middle of any range that is left free, and against the pure element for any added atoms. That with no reservoir has each cell at the potentials that favour it least, of those that the two crystals allow with the difference between the two mixed elements held as given. A relaxation has settled once its forces are under 0.12 eV/Å and the next step promises under 0.03 eV, or once they are under 0.35 eV/Å and two steps have gained under 0.03 eV.", "check_against_measurements": {"summary": "This method failed its comparison with measurements on such contacts. Against published electron barriers of 13 contacts on GaN and AlN, it was 1.16 eV off (root mean square), though studies of n-type and p-type layers differ by more than that among themselves. Within one study, the difference between two contacts was 1.00 eV off, which is worse than the 0.42 eV of predicting none. AlGaN₂, BN, most compounds and interface energies are unchecked. That comparison came before the search was made to favour stoichiometric faces, and a rerun of most of its cases was still worse than predicting none. The calculated gaps of GaN and AlN are 3.15 and 5.61 eV, against a measured 3.43 (Liu et al., MRS Proceedings) and 6.02 (Physical Review B 82, 075208, 2010). So these values are this method's, and aren't known to be a real contact's.", "properties": {}}, "notes": ["this face is nonpolar, but the ordered crystal's two sides differ, so the barrier is one side's, and is rough, as the potential's slope in the semiconductor's middle is followed in a straight line to the face", "every interface is clean and at 0 K; the search lets the outer 3 to 4 Å of each crystal mix, which for a reactive metal can take up most or all of the contact, as that may be only 11 Å thick", "the search is short and can miss the lowest arrangement, and the barriers have no image lowering or band bending", "the k-mesh is shifted to leave out the zone's centre, so states at a band's very edge aren't sampled; a negative barrier means that the Fermi level lies in the band, and its size is rough", "VASP supplied the band edges' small steps from the k-mesh to the true extrema, and the spin–orbit shift", "the two mixed elements' chemical potentials differ as the energies of formation of AlN and GaN do, or as nearly as the contact allows", "AlGaN₂ is an ordered crystal, which stands for the alloy with equal parts"], "caution": "Some of these results are doubtful; see the notes after them.", "electron_barrier_eV": 2.02, "hole_barrier_eV": 2.16, "hse06_band_gap_eV": 4.18, "interface_energy_J_per_m2": 1.77, "interface_energy_with_no_reservoir_J_per_m2": 2.01, "values_are": "means over the cells", "cells_without_a_result": 0, "barrier_standard_error_eV": 0.19, "barrier_standard_error_is": "from the 0.27 eV by which such a contact's cells usually scatter", "chemical_potentials_against_the_elements_eV": {"Al": -2.77, "Ga": -0.81, "N": -0.48, "Mo": -0.24}, "cells": [{"contact_face": "(112)", "contact_strains_percent": [4.5, 2.5], "area_angstrom2": 32.1, "formula": "Al16Ga16Mo24N47", "electron_barrier_eV": 2.06, "hole_barrier_eV": 2.13, "interface_energy_J_per_m2": 1.54, "rough_electron_barrier_at_the_opposite_face_eV": 2.05, "k_mesh": [6, 4, 1], "largest_force_eV_per_angstrom": 0.087, "relaxation_settled": true, "thickest_mixed_layer_angstrom": 0.0, "contact_atoms": 36, "contact_atoms_over_3.6_angstrom_from_the_semiconductors": 22, "structure_from_the_learned_potential": {"lattice_angstrom": [[0.0, 5.098, 0.0], [-6.291, 0.0, 0.0], [-1.774, 1.074, 36.648]], "species": ["N", "N", "N", "Mo", "Mo", "Mo", "Mo", "N", "N", "N", "N", "Al", "Al", "Ga", "Ga", "N", "N", "N", "N", "Al", "Al", "Ga", "Ga", "N", "N", "Al", "N", "Al", "N", "Ga", "N", "Ga", "N", "Al", "N", "Al", "N", "Ga", "N", "Ga", "N", "Al", "N", "Al", "N", "Ga", "N", "Ga", "N", "Al", "N", "Al", "N", "Ga", "N", "Ga", "N", "Al", "N", "Al", "N", "Ga", "N", "Ga", "N", "N", "N", "Al", "Al", "Ga", "Ga", "N", "N", "N", "N", "Mo", "Mo", "Mo", "Mo", "N", "N", "Mo", "Mo", "Mo", "Mo", "N", "N", "Mo", "Mo", "Mo", "Mo", "N", "N", "Mo", "Mo", "Mo", "Mo", "N", "N", "Mo", "Mo", "Mo", "Mo"], "cartesian_positions_angstrom": [[-3.146, 1.03, -15.208], [-1.497, 3.432, -14.97], [-4.732, 3.52, -15.012], [-1.66, 0.198, -13.99], [-4.702, 0.204, -13.967], [-3.164, 2.728, -13.617], [0.035, 2.74, -13.653], [0.001, 0.853, -12.906], [-3.172, 0.93, -12.75], [-3.147, 3.27, -11.496], [0.004, 3.245, -11.51], [-0.0, 5.112, -11.227], [-3.15, 5.12, -11.16], [-4.719, 2.562, -10.547], [-1.571, 2.562, -10.554], [-4.737, 0.604, -10.343], [-1.559, 0.604, -10.351], [-4.719, 3.212, -8.688], [-1.573, 3.211, -8.692], [-4.726, 5.106, -8.56], [-1.566, 5.105, -8.564], [-0.001, 2.55, -7.748], [-3.145, 2.55, -7.751], [-3.145, 0.582, -7.692], [-6.293, 0.586, -7.681], [-6.291, 0.007, -5.881], [-6.291, 3.21, -5.92], [-3.145, 0.007, -5.885], [-3.146, 3.209, -5.923], [-1.573, 2.55, -4.994], [-1.573, 0.584, -4.994], [-4.718, 2.55, -4.994], [-4.718, 0.584, -4.994], [-4.718, 0.012, -3.178], [-4.718, 3.217, -3.178], [-1.573, 0.012, -3.178], [-1.573, 3.217, -3.178], [-6.291, 2.55, -2.27], [-6.291, 0.584, -2.27], [-3.145, 2.55, -2.27], [-3.145, 0.584, -2.27], [-3.145, 0.012, -0.454], [-3.145, 3.217, -0.454], [-6.291, 0.012, -0.454], [-6.291, 3.217, -0.454], [-4.718, 2.55, 0.454], [-4.718, 0.584, 0.454], [-1.573, 2.55, 0.454], [-1.573, 0.584, 0.454], [-1.573, 0.012, 2.27], [-1.573, 3.217, 2.27], [-4.718, 0.012, 2.27], [-4.718, 3.217, 2.27], [-3.145, 2.55, 3.178], [-3.145, 0.584, 3.178], [-6.291, 2.55, 3.178], [-6.291, 0.584, 3.178], [-6.291, 0.012, 4.994], [-6.291, 3.217, 4.994], [-3.145, 0.012, 4.994], [-3.145, 3.217, 4.994], [-1.576, 2.539, 5.861], [-1.574, 0.581, 5.934], [-4.715, 2.542, 5.865], [-4.718, 0.583, 5.934], [-1.584, 3.217, 7.659], [-4.708, 3.219, 7.669], [-4.722, 5.109, 7.786], [-1.564, 5.104, 7.785], [-0.004, 2.519, 8.479], [-3.142, 2.532, 8.53], [-0.002, 0.611, 8.689], [-3.14, 0.595, 8.718], [-0.05, 3.391, 10.166], [-3.13, 3.347, 10.264], [-3.194, 0.105, 10.844], [-6.241, 0.168, 10.966], [-4.866, 2.539, 11.258], [-1.471, 2.571, 11.291], [-4.742, 4.442, 12.194], [-3.172, 1.687, 12.322], [-1.567, 0.662, 13.194], [-0.066, 3.248, 13.417], [-4.815, 0.945, 13.47], [-3.298, 3.409, 13.466], [-0.065, 4.985, 14.6], [-1.682, 2.398, 14.534], [-3.178, 1.339, 15.661], [-4.736, 3.925, 15.678], [-0.072, 1.615, 15.772], [-1.66, 4.155, 15.779], [-3.194, 3.046, 16.911], [-4.856, 0.552, 16.863], [-0.043, 4.522, 17.95], [-1.582, 2.151, 18.078], [-3.292, 4.8, 18.081], [-4.854, 2.274, 18.087], [-0.054, 1.08, 19.186], [-1.728, 3.868, 19.202], [-3.232, 2.79, 20.347], [-4.642, 0.379, 20.278], [-0.309, 2.824, 20.353], [-1.803, 0.516, 20.359]]}, "structure_relaxed_in_r2scan": {"lattice_angstrom": [[0.0, 5.098, 0.0], [-6.291, 0.0, 0.0], [-1.719, 1.138, 36.698]], "species": ["N", "N", "N", "Mo", "Mo", "Mo", "Mo", "N", "N", "N", "N", "Al", "Al", "Ga", "Ga", "N", "N", "N", "N", "Al", "Al", "Ga", "Ga", "N", "N", "Al", "N", "Al", "N", "Ga", "N", "Ga", "N", "Al", "N", "Al", "N", "Ga", "N", "Ga", "N", "Al", "N", "Al", "N", "Ga", "N", "Ga", "N", "Al", "N", "Al", "N", "Ga", "N", "Ga", "N", "Al", "N", "Al", "N", "Ga", "N", "Ga", "N", "N", "N", "Al", "Al", "Ga", "Ga", "N", "N", "N", "N", "Mo", "Mo", "Mo", "Mo", "N", "N", "Mo", "Mo", "Mo", "Mo", "N", "N", "Mo", "Mo", "Mo", "Mo", "N", "N", "Mo", "Mo", "Mo", "Mo", "N", "N", "Mo", "Mo", "Mo", "Mo"], "cartesian_positions_angstrom": [[-3.127, 1.0, -15.215], [-1.536, 3.405, -14.956], [-4.672, 3.451, -14.98], [-1.66, 0.204, -13.971], [-4.674, 0.184, -13.939], [-3.137, 2.739, -13.628], [0.066, 2.752, -13.734], [0.011, 0.822, -12.946], [-3.168, 0.909, -12.757], [-3.144, 3.269, -11.479], [0.001, 3.237, -11.514], [0.001, 5.104, -11.236], [-3.147, 5.115, -11.154], [-4.723, 2.569, -10.555], [-1.562, 2.566, -10.558], [-4.739, 0.61, -10.348], [-1.553, 0.607, -10.352], [-4.72, 3.212, -8.678], [-1.57, 3.208, -8.681], [-4.726, 5.108, -8.571], [-1.565, 5.105, -8.573], [0.001, 2.548, -7.747], [-3.145, 2.547, -7.754], [-3.144, 0.582, -7.692], [-6.292, 0.585, -7.68], [-6.291, 0.008, -5.885], [-6.291, 3.21, -5.915], [-3.145, 0.007, -5.89], [-3.145, 3.208, -5.92], [-1.573, 2.55, -4.994], [-1.573, 0.584, -4.994], [-4.718, 2.55, -4.994], [-4.718, 0.584, -4.994], [-4.718, 0.012, -3.178], [-4.718, 3.217, -3.178], [-1.573, 0.012, -3.178], [-1.573, 3.217, -3.178], [-6.291, 2.55, -2.27], [-6.291, 0.584, -2.27], [-3.145, 2.55, -2.27], [-3.145, 0.584, -2.27], [-3.145, 0.012, -0.454], [-3.145, 3.217, -0.454], [-6.291, 0.012, -0.454], [-6.291, 3.217, -0.454], [-4.718, 2.55, 0.454], [-4.718, 0.584, 0.454], [-1.573, 2.55, 0.454], [-1.573, 0.584, 0.454], [-1.573, 0.012, 2.27], [-1.573, 3.217, 2.27], [-4.718, 0.012, 2.27], [-4.718, 3.217, 2.27], [-3.145, 2.55, 3.178], [-3.145, 0.584, 3.178], [-6.291, 2.55, 3.178], [-6.291, 0.584, 3.178], [-6.291, 0.012, 4.994], [-6.291, 3.217, 4.994], [-3.145, 0.012, 4.994], [-3.145, 3.217, 4.994], [-1.575, 2.54, 5.87], [-1.574, 0.583, 5.922], [-4.716, 2.539, 5.869], [-4.717, 0.582, 5.926], [-1.582, 3.221, 7.664], [-4.712, 3.217, 7.664], [-4.735, 5.103, 7.789], [-1.554, 5.105, 7.783], [-0.001, 2.502, 8.486], [-3.147, 2.524, 8.517], [-0.002, 0.601, 8.687], [-3.14, 0.587, 8.697], [-0.021, 3.325, 10.211], [-3.172, 3.342, 10.255], [-3.191, 0.134, 10.819], [-6.207, 0.084, 11.071], [-4.839, 2.516, 11.324], [-1.543, 2.632, 11.266], [-4.648, 4.464, 12.23], [-3.145, 1.59, 12.36], [-1.499, 0.64, 13.179], [-0.172, 3.274, 13.45], [-4.83, 0.991, 13.505], [-3.242, 3.394, 13.391], [-0.023, 5.028, 14.635], [-1.632, 2.293, 14.586], [-3.254, 1.509, 15.755], [-4.83, 3.865, 15.702], [0.001, 1.666, 15.839], [-1.525, 4.048, 15.813], [-3.162, 3.233, 16.947], [-4.8, 0.509, 16.902], [-0.018, 4.528, 17.99], [-1.574, 2.143, 18.11], [-3.178, 4.939, 18.168], [-4.691, 2.25, 18.103], [-0.02, 1.096, 19.214], [-1.688, 3.888, 19.247], [-3.138, 2.799, 20.375], [-4.569, 0.413, 20.336], [-0.2, 2.885, 20.378], [-1.711, 0.56, 20.427]]}}, {"contact_face": "(112)", "contact_strains_percent": [4.5, 2.5], "area_angstrom2": 32.1, "formula": "Al16Ga17Mo24N46", "electron_barrier_eV": 1.99, "hole_barrier_eV": 2.2, "interface_energy_J_per_m2": 2.0, "rough_electron_barrier_at_the_opposite_face_eV": 1.98, "k_mesh": [6, 4, 1], "largest_force_eV_per_angstrom": 0.141, "relaxation_settled": true, "thickest_mixed_layer_angstrom": 0.0, "contact_atoms": 34, "contact_atoms_over_3.6_angstrom_from_the_semiconductors": 19, "structure_from_the_learned_potential": {"lattice_angstrom": [[0.0, 5.098, 0.0], [-6.291, 0.0, 0.0], [0.11, 0.618, 37.146]], "species": ["Mo", "Mo", "Mo", "Mo", "N", "N", "Mo", "Mo", "Mo", "Mo", "N", "N", "N", "Ga", "Al", "Al", "N", "N", "Ga", "N", "N", "Ga", "N", "Al", "Al", "N", "N", "N", "Ga", "Ga", "Al", "N", "Al", "N", "Ga", "N", "Ga", "N", "Al", "N", "Al", "N", "Ga", "N", "Ga", "N", "Al", "N", "Al", "N", "Ga", "N", "Ga", "N", "Al", "N", "Al", "N", "Ga", "N", "Ga", "N", "Al", "N", "Al", "N", "Ga", "N", "Ga", "N", "N", "N", "Al", "Al", "Ga", "N", "N", "Ga", "N", "Mo", "Mo", "Mo", "Mo", "N", "N", "Mo", "Mo", "Mo", "Mo", "N", "N", "Mo", "Mo", "Mo", "Mo", "N", "N", "Mo", "Mo", "Mo", "Mo", "N", "N"], "cartesian_positions_angstrom": [[-3.17, 2.104, -17.049], [-1.63, 4.668, -17.052], [-0.058, 1.943, -17.031], [-4.776, 4.386, -16.824], [-3.202, 0.418, -15.802], [-1.602, 2.942, -15.75], [-6.288, 3.804, -14.664], [-3.251, 3.795, -14.602], [-1.598, 1.126, -14.532], [-4.66, 1.189, -14.487], [-4.779, 2.977, -13.68], [-6.286, 0.357, -13.359], [-3.145, 0.341, -13.257], [-1.577, 2.83, -12.622], [-0.001, 5.081, -11.43], [-3.136, 5.076, -11.37], [-0.142, 3.205, -11.302], [-3.01, 3.199, -11.288], [-4.722, 2.528, -10.625], [-4.726, 0.559, -10.537], [-1.561, 0.577, -10.456], [-1.569, 2.504, -10.177], [-4.722, 3.19, -8.722], [-4.722, 5.094, -8.682], [-1.569, 5.097, -8.607], [-1.572, 3.223, -8.472], [-3.162, 0.579, -7.742], [-6.275, 0.579, -7.736], [-3.195, 2.544, -7.699], [-6.243, 2.543, -7.696], [-6.285, 0.009, -5.902], [-6.279, 3.213, -5.894], [-3.15, 0.009, -5.904], [-3.158, 3.213, -5.896], [-1.573, 2.55, -4.994], [-1.573, 0.584, -4.994], [-4.718, 2.55, -4.994], [-4.718, 0.584, -4.994], [-4.718, 0.012, -3.178], [-4.718, 3.217, -3.178], [-1.573, 0.012, -3.178], [-1.573, 3.217, -3.178], [-6.291, 2.55, -2.27], [-6.291, 0.584, -2.27], [-3.145, 2.55, -2.27], [-3.145, 0.584, -2.27], [-3.145, 0.012, -0.454], [-3.145, 3.217, -0.454], [-6.291, 0.012, -0.454], [-6.291, 3.217, -0.454], [-4.718, 2.55, 0.454], [-4.718, 0.584, 0.454], [-1.573, 2.55, 0.454], [-1.573, 0.584, 0.454], [-1.573, 0.012, 2.27], [-1.573, 3.217, 2.27], [-4.718, 0.012, 2.27], [-4.718, 3.217, 2.27], [-3.145, 2.55, 3.178], [-3.145, 0.584, 3.178], [-6.291, 2.55, 3.178], [-6.291, 0.584, 3.178], [-6.291, 0.012, 4.994], [-6.291, 3.217, 4.994], [-3.145, 0.012, 4.994], [-3.145, 3.217, 4.994], [-1.587, 2.545, 5.879], [-1.576, 0.584, 5.92], [-4.702, 2.542, 5.872], [-4.718, 0.584, 5.914], [-4.67, 3.229, 7.688], [-1.61, 3.231, 7.708], [-4.716, 5.12, 7.744], [-1.581, 5.124, 7.752], [-6.28, 2.561, 8.455], [0.002, 0.664, 8.6], [-3.157, 0.587, 8.644], [-3.141, 2.561, 8.701], [-6.217, 3.581, 10.104], [-3.139, 0.512, 10.76], [-0.083, 0.366, 10.799], [-4.698, 2.854, 11.104], [-1.485, 2.981, 11.116], [-1.571, 1.106, 12.011], [-3.176, 3.854, 12.047], [-4.701, 4.95, 13.074], [-6.231, 2.28, 13.246], [-1.55, 4.598, 13.338], [-3.102, 2.103, 13.35], [-4.66, 3.191, 14.339], [-0.01, 0.535, 14.403], [-1.614, 1.594, 15.551], [-3.145, 4.259, 15.45], [0.001, 3.919, 15.588], [-4.681, 1.423, 15.573], [-1.51, 4.963, 16.72], [-3.175, 2.567, 16.666], [-4.737, 3.307, 17.925], [-0.022, 0.978, 17.836], [-3.015, 0.87, 17.89], [-1.506, 3.238, 17.915], [-4.636, 1.6, 19.096], [0.028, 4.332, 19.016]]}, "structure_relaxed_in_r2scan": {"lattice_angstrom": [[0.0, 5.098, 0.0], [-6.291, 0.0, 0.0], [0.079, 0.663, 37.176]], "species": ["Mo", "Mo", "Mo", "Mo", "N", "N", "Mo", "Mo", "Mo", "Mo", "N", "N", "N", "Ga", "Al", "Al", "N", "N", "Ga", "N", "N", "Ga", "N", "Al", "Al", "N", "N", "N", "Ga", "Ga", "Al", "N", "Al", "N", "Ga", "N", "Ga", "N", "Al", "N", "Al", "N", "Ga", "N", "Ga", "N", "Al", "N", "Al", "N", "Ga", "N", "Ga", "N", "Al", "N", "Al", "N", "Ga", "N", "Ga", "N", "Al", "N", "Al", "N", "Ga", "N", "Ga", "N", "N", "N", "Al", "Al", "Ga", "N", "N", "Ga", "N", "Mo", "Mo", "Mo", "Mo", "N", "N", "Mo", "Mo", "Mo", "Mo", "N", "N", "Mo", "Mo", "Mo", "Mo", "N", "N", "Mo", "Mo", "Mo", "Mo", "N", "N"], "cartesian_positions_angstrom": [[-3.193, 2.101, -17.075], [-1.66, 4.616, -17.078], [-0.077, 1.84, -17.012], [-4.795, 4.363, -16.851], [-3.185, 0.467, -15.792], [-1.597, 2.936, -15.761], [-6.303, 3.88, -14.675], [-3.174, 3.831, -14.648], [-1.606, 1.181, -14.537], [-4.623, 1.263, -14.489], [-4.766, 3.016, -13.754], [-6.269, 0.394, -13.357], [-3.193, 0.32, -13.258], [-1.567, 2.816, -12.62], [-0.002, 5.099, -11.44], [-3.138, 5.082, -11.385], [-0.143, 3.217, -11.292], [-3.0, 3.203, -11.274], [-4.718, 2.536, -10.63], [-4.726, 0.569, -10.53], [-1.561, 0.582, -10.448], [-1.567, 2.51, -10.172], [-4.72, 3.192, -8.716], [-4.723, 5.096, -8.689], [-1.569, 5.104, -8.612], [-1.571, 3.232, -8.462], [-3.165, 0.583, -7.74], [-6.271, 0.585, -7.734], [-3.194, 2.545, -7.701], [-6.242, 2.546, -7.695], [-6.286, 0.013, -5.908], [-6.277, 3.218, -5.889], [-3.15, 0.013, -5.91], [-3.159, 3.216, -5.892], [-1.573, 2.55, -4.994], [-1.573, 0.584, -4.994], [-4.718, 2.55, -4.994], [-4.718, 0.584, -4.994], [-4.718, 0.012, -3.178], [-4.718, 3.217, -3.178], [-1.573, 0.012, -3.178], [-1.573, 3.217, -3.178], [-6.291, 2.55, -2.27], [-6.291, 0.584, -2.27], [-3.145, 2.55, -2.27], [-3.145, 0.584, -2.27], [-3.145, 0.012, -0.454], [-3.145, 3.217, -0.454], [-6.291, 0.012, -0.454], [-6.291, 3.217, -0.454], [-4.718, 2.55, 0.454], [-4.718, 0.584, 0.454], [-1.573, 2.55, 0.454], [-1.573, 0.584, 0.454], [-1.573, 0.012, 2.27], [-1.573, 3.217, 2.27], [-4.718, 0.012, 2.27], [-4.718, 3.217, 2.27], [-3.145, 2.55, 3.178], [-3.145, 0.584, 3.178], [-6.291, 2.55, 3.178], [-6.291, 0.584, 3.178], [-6.291, 0.012, 4.994], [-6.291, 3.217, 4.994], [-3.145, 0.012, 4.994], [-3.145, 3.217, 4.994], [-1.589, 2.543, 5.89], [-1.574, 0.583, 5.912], [-4.701, 2.542, 5.882], [-4.718, 0.588, 5.906], [-4.674, 3.223, 7.689], [-1.609, 3.233, 7.701], [-4.721, 5.113, 7.744], [-1.569, 5.123, 7.758], [-6.284, 2.54, 8.452], [0.01, 0.654, 8.59], [-3.155, 0.588, 8.633], [-3.145, 2.576, 8.725], [-6.226, 3.568, 10.133], [-3.131, 0.482, 10.73], [-0.066, 0.363, 10.851], [-4.674, 2.869, 11.065], [-1.498, 2.929, 11.071], [-1.592, 1.059, 12.013], [-3.132, 3.824, 12.038], [-4.692, 4.897, 13.092], [-6.178, 2.166, 13.286], [-1.556, 4.551, 13.356], [-3.098, 2.044, 13.3], [-4.659, 3.16, 14.341], [0.019, 0.413, 14.429], [-1.577, 1.539, 15.49], [-3.086, 4.035, 15.512], [-0.051, 3.785, 15.626], [-4.726, 1.399, 15.563], [-1.489, 4.923, 16.718], [-3.16, 2.32, 16.741], [-4.729, 3.353, 17.898], [-0.052, 0.944, 17.831], [-3.096, 0.622, 18.01], [-1.588, 3.213, 17.93], [-4.651, 1.614, 19.076], [-0.003, 4.311, 19.054]]}}], "notes_on_the_results": {"notes": ["the search could add or remove atoms at the chemical potentials given, as if from a reservoir, and the interface energy includes what that gained; had the two crystals been their only source, with pure elements left over or the alloy's proportions shifted, the same cells would give 2.01 J/m², or less if those elements reacted in turn", "the learned potential has this contact's own cell up to 4% from r²SCAN's, so its choice of cells, and the strain energy that the interface energy rests on, are less sure"]}, "run_times": ["structure search with the learned potential PET-MAD, 2 runs (103 atoms): 444 to 531 s each on 16 vCPUs (AMD EPYC).", "r²SCAN relaxation in our DFT code, 2 runs (103 atoms): 232 to 373 s each on 16 vCPUs (Intel Xeon).", "r²SCAN single point in our DFT code (103 atoms): 439 s on 16 vCPUs (Intel Xeon).", "r²SCAN single point in our DFT code (103 atoms): 136 s on 16 vCPUs (Intel Xeon)."]}